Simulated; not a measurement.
{"formula": "Cs2C2O4", "space_group": "P2_1/c", "property": "elastic stiffness", "method": {"name": "r²SCAN, from the stresses under strains of about 1% with the atoms relaxed, at 0 K", "program": "dft", "known_error": "In our tests of r²SCAN on semiconductors and insulators without moments, the bulk modulus was typically 6% from the measured one (167 crystals), and the shear modulus 4%, mostly too high (57)."}, "notes": ["The constants are the independent ones, in Voigt's notation, with x along a and y in the plane of a and b.", "The first three moduli are a polycrystal's, as Hill's means of Reuss's and Voigt's bounds, and they give the sound speeds and the Debye temperature. The hydrostatic bulk modulus is a single crystal's, in the limit of zero pressure. The minimum conductivity is Cahill's estimate of what vibrations alone would carry in the same solid fully disordered, at high temperature, and isn't the crystal's.", "An elastically stable crystal can still have unstable vibrations.", "The remaining notes are on the crystal's structure and ground state.", "The gap in r²SCAN is typically 20 to 30% too narrow, by our tests."], "caution": "The crystal's structure or ground state is in some doubt; see the notes after the results.", "structure": {"cell": {"a": 6.587, "b": 10.968, "c": 8.641, "beta": 97.28}, "sites": [["Cs", "4e", 0.2144, 0.2018, 0.0177], ["Cs", "4e", 0.2693, 0.5894, 0.1663], ["C", "4e", 0.1894, 0.5563, 0.7754], ["C", "4e", 0.3343, 0.6085, 0.6671], ["O", "4e", 0.046, 0.625, 0.8052], ["O", "4e", 0.2262, 0.0494, 0.3297], ["O", "4e", 0.2768, 0.6072, 0.5227], ["O", "4e", 0.5002, 0.152, 0.7657]], "relaxed_in": "r²SCAN", "starting_structure": "a measured one from the Crystallography Open Database"}, "values": {"bulk_modulus_GPa": 23.5, "shear_modulus_GPa": 9.4, "young_modulus_GPa": 24.8, "poisson_ratio": 0.32, "elastically_stable": true, "elastic_constants_GPa": {"C11": 36.4, "C12": 17.4, "C13": 14.9, "C22": 34.8, "C23": 17.8, "C33": 40.2, "C44": 8.4, "C55": 9.0, "C66": 10.0, "C15": -1.4, "C25": -1.2, "C35": 2.2, "C46": 1.6}, "density_g_per_cm3": 3.79, "hydrostatic_bulk_modulus_GPa": 23.5, "bulk_modulus_bounds_GPa": [23.5, 23.5], "shear_modulus_bounds_GPa": [9.2, 9.6], "universal_anisotropy_index": 0.21, "bulk_over_shear_modulus": 2.51, "young_moduli_along_x_y_z_GPa": [26.3, 22.9, 28.8], "linear_compressibilities_along_x_y_z_per_TPa": [15.3, 14.6, 12.6], "longitudinal_sound_speed_km_per_s": 3.08, "transverse_sound_speed_km_per_s": 1.57, "mean_sound_speed_km_per_s": 1.76, "debye_temperature_K": 195, "minimum_lattice_thermal_conductivity_W_per_m_K": 0.48}, "ground_state": {"method": "r²SCAN", "program": "dft", "energy_above_hull_meV_per_atom": 19, "magnetic_order": "none"}, "notes_on_the_results": {"notes": ["The remaining notes are on the crystal's structure and ground state.", "Only estimates put some other structures of this formula higher, so one may still be lower. They rest partly on a stored DFT result in the DFT code's r²SCAN+rVV10, shifted by a fit to the scale of the DFT code's r²SCAN, and partly on a structure that a learned potential relaxed, and DFT didn't."]}, "run_times": {"this_property": ["r²SCAN relaxation in a fixed cell for the elastic constants, 9 runs (32 atoms, 36 k-points): from 23 s (4 steps) to 48 s (6 steps) on 16 vCPUs (AMD EPYC), summing to 4.5 min."]}}